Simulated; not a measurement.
{"formula": "Y2PtZn2", "space_group": "C2/m", "property": "plasma frequency and Fermi velocity", "method": {"name": "r²SCAN", "program": "The DFT code and BoltzTraP2 26.3.1", "known_error": "In our tests on 28 metals, its plasma frequencies missed the measured ones by 13% in the median and were mostly too high, most of all in the magnets Fe and FeSn, at 1.7 and 2.6 times the measured."}, "notes": ["BoltzTraP2 interpolated the bands from 2008 irreducible k-points. The sums over the Fermi surface are at 300 K, without spin–orbit coupling. The plasma frequency is Drude's, unscreened. All electrons are taken to have one mean free path λ, which isn't calculated. Correlations that make electrons heavier are left out."], "structure": {"cell": {"a": 10.457, "b": 4.023, "c": 10.948, "beta": 112.63}, "sites": [["Y", "4i", 0.0063, 0, 0.3338], ["Y", "4i", 0.1924, 0, 0.1192], ["Pt", "4i", 0.2915, 0, 0.6797], ["Zn", "4i", 0.3459, 0, 0.4509], ["Zn", "4i", 0.4732, 0, 0.1064]], "relaxed_in": "r²SCAN", "starting_structure": "a calculated one from the Alexandria database"}, "values": {"plasma_frequency_eV": 3.62, "rms_fermi_velocity_1e5_m_per_s": 3.82, "resistivity_times_mean_free_path_1e-16_ohm_m2": 15.8, "lowest_plasma_frequency_eV": 2.63, "highest_plasma_frequency_eV": 4.67, "resistivity_times_mean_free_path_along_best_axis_1e-16_ohm_m2": 10.4, "resistivity_times_mean_free_path_along_worst_axis_1e-16_ohm_m2": 27.6}, "ground_state": {"method": "r²SCAN", "program": "dft", "energy_above_hull_meV_per_atom": 67, "magnetic_order": "none"}, "notes_on_the_results": {"notes": ["The plasma frequency is 4.67 eV along b, 3.24 at 8° from [10−1] and 2.63 at 11° from [101], with a root mean square of 3.62. On their own k-mesh, these sums have 0.73 states per eV and atom at the Fermi level.", "The resistivity times λ is 10.4 × 10⁻¹⁶ Ω m² along b, 17.3 along [10−1] and 27.6 at 3° from [101], with a harmonic mean of 15.8."]}, "run_times": {"this_property": ["r²SCAN single point with band energies, 8 runs (10 atoms, 240 k-points): from 10 s (bands at 282 k-points) to 44 s (bands at 1,004 k-points) on 16 vCPUs, summing to 3.0 min.", "BoltzTraP2, band interpolation and Boltzmann transport, 4 runs (10 atoms, 8 bands): from 3 s (111 irreducible k-points) to 25 s (2,008 irreducible k-points) on 4 vCPUs (AMD EPYC), summing to 37 s.", "Together these used 51 vCPU-minutes."]}}